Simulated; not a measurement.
{"formula": "SrIn2CrF8", "space_group": "P-1", "property": "electric field gradients and quadrupole couplings", "method": {"name": "r²SCAN+U (U = 1 eV on Cr)", "program": "dft", "known_error": "In our tests on 74 crystals, none a known magnet or with a U, 83 quadrupole couplings lay typically 10% from the measured ones, but small ones can be far off, and in four salts with nearly degenerate d orbitals Fe's Mössbauer splittings were mostly 1.6 to 3 times too large."}, "notes": ["The gradients are for atoms at rest. Vzz is the tensor's principal value of largest size. A coupling is the size of eQVzz/h, for the isotope's tabulated quadrupole moment Q (Stone, IAEA, INDC(NDS)-0833, 2021). A site's number counts its element's sites in the structure's order.", "Spin–orbit coupling is left out, which can move the gradients at and beside In. In our tests it moved some heavy elements' by next to nothing, and Bi's in Bi₂Se₃ by over half.", "The gradients are those of the magnetic state, whose order, uneven filling of the orbitals or slight distortion can give a site a gradient or an asymmetry that the structure's symmetry forbids. Where it makes a site's atoms differ, the largest is given. An NQR line leaves out the hyperfine field of that order, which would split it.", "The remaining notes are on the crystal's structure and ground state.", "In our tests on five chlorides and bromides, the gap in r²SCAN with a U was up to 1.5 eV too narrow. We have tested no fluoride, whose gap may be several eV too narrow.", "r²SCAN+U can choose the wrong magnetic order, or give one to a crystal that really has none."], "caution": "The crystal's structure or ground state is in some doubt; see the notes after the results.", "values": {"sites": {"Sr": {"Vzz_1e21_V_per_m2": -5.73, "asymmetry": 0.66, "isotope": "87Sr", "quadrupole_coupling_size_MHz": 42.3, "highest_NQR_line_MHz": 6.79}, "In": {"Vzz_1e21_V_per_m2": -13.3, "asymmetry": 0.36, "Vzz_axis": "at 68° to its shortest bond (to F)", "isotope": "115In", "quadrupole_coupling_size_MHz": 249, "highest_NQR_line_MHz": 41.0}, "Cr": {"Vzz_1e21_V_per_m2": -1.15, "asymmetry": 0.67, "isotope": "53Cr", "quadrupole_coupling_size_MHz": 4.18, "highest_NQR_line_MHz": 2.24}, "F1": {"Vzz_1e21_V_per_m2": 6.95, "asymmetry": 0.48}, "F2": {"Vzz_1e21_V_per_m2": 8.15, "asymmetry": 0.53}, "F3": {"Vzz_1e21_V_per_m2": 7.12, "asymmetry": 0.65}, "F4": {"Vzz_1e21_V_per_m2": 6.67, "asymmetry": 0.19}}}, "structure": {"cell": {"a": 5.146, "b": 5.455, "c": 6.455, "alpha": 92.06, "beta": 93.11, "gamma": 92.04}, "sites": [["Sr", "1a", 0, 0, 0], ["In", "2i", 0.4588, 0.5388, 0.7149], ["Cr", "1b", 0, 0, 0.5], ["F", "2i", 0.0931, 0.7363, 0.681], ["F", "2i", 0.1593, 0.23, 0.7161], ["F", "2i", 0.2976, 0.606, 0.0378], ["F", "2i", 0.3789, 0.1013, 0.2281]], "relaxed_in": "r²SCAN+U (U = 1 eV on Cr)", "starting_structure": "a calculated one from the Alexandria database"}, "ground_state": {"method": "r²SCAN+U", "program": "dft", "energy_above_hull_meV_per_atom": 79, "magnetic_order": "ferromagnetic", "kind_of_order_is_decided_in_this_method": false}, "notes_on_the_results": {"notes": ["By Löwdin's projections, In's p orbital along the axis of Vzz holds 0.54 electrons, and the two across it 0.28 each on average. These counts move charge from anions to cations, so they compare only between sites with like neighbours, and to about 0.03 electron. In our tests such counts followed large changes of a gradient, but not always those of about 10%.", "The remaining notes are on the crystal's structure and ground state.", "The magnetic order is undecided, since the lowest states are too close to rank with confidence.", "The electrons with a U may settle in several states, and this is the lowest that a search found in this cell."]}, "run_times": {"this_property": ["r²SCAN+U single point with electric field gradients (12 atoms, 210 k-points, spin-polarised): 27 s on 16 vCPUs (AMD EPYC).", "r²SCAN+U single point (12 atoms, 210 k-points, spin-polarised): 33 s on 16 vCPUs (AMD EPYC).", "Together these used 16 vCPU-minutes."]}}